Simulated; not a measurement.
{"formula": "Mn2Ga2Ge", "space_group": "C2/m", "property": "surface energy and work function", "of": {"face": "(1 0 0)", "terminations": ["Ge, with MnGa at 1.25 Å beneath it as cut", "MnGa, with MnGa at 1.33 Å beneath it as cut"]}, "method": {"name": "r²SCAN on a slab", "program": "dft", "known_error": "In our r²SCAN tests on four faces of Fe and Ni, work functions were 0.25 to 1.0 eV too low, and Fe's mean surface energy matched measurement; other magnets' are untested."}, "notes": ["The slab was started in the crystal's magnetic order, and no other was tried at the face.", "The surface stress is rough: in our test on one face of a metal, it went from 0.8 to 1.9 N/m with the mesh and the thickness.", "The moments are sizes, for each element's outermost atoms, however deep those lie. Each is within a sphere whose radius is about 0.4 of its atom's shortest bond, so a change in that bond at the face changes the value by that alone.", "The cut breaks 14.6 Mn–Ge (2.48 to 2.60 Å), 9.8 Mn–Ga (2.74 Å), 4.9 Ga–Ga (2.84 Å) and 4.9 Mn–Mn (2.92 Å) bonds per nm², besides 9.8 Ga–Ge (2.99 Å) contacts, for the two new faces together.", "The slab's two sides differ, so its energy and stress are their means, and any pair of numbers is in the order of the terminations.", "The slab is bare and stoichiometric. A learned potential (PET-OMat) chose its cut and starting positions, from which r²SCAN relaxed it, with its middle held. A reconstruction may have been missed, and no other thickness was tried.", "The remaining notes are on the crystal's structure and ground state.", "r²SCAN can give a metal moments that are too large, or that the real one lacks, and can choose the wrong order.", "r²SCAN's large moments on Mn made several metals' volumes over 5% too large in our tests."], "caution": "The crystal's structure or ground state is in some doubt; see the notes after the results.", "structure": {"cell": {"a": 7.674, "b": 4.015, "c": 5.104, "beta": 93.61}, "sites": [["Mn", "4i", 0.3342, 0, 0.1249], ["Ga", "4i", 0.3397, 0, 0.624], ["Ge", "2a", 0, 0, 0]], "relaxed_in": "r²SCAN", "starting_structure": "a calculated one from the Alexandria database", "slab": {"atoms": 30, "thickness_A": 11.5, "surface_cell": {"a": 4.02, "b": 10.21, "gamma": 90.0}}}, "values": {"mean_surface_energy_J_per_m2": 1.14, "work_function_eV": [4.78, 3.95], "mean_tensile_surface_stress_averaged_over_directions_N_per_m": -0.4, "outer_atoms_move_out_from_slab_middle_A": [{"Ge": -0.06}, {"Mn": 0.06, "Ga": -0.19}], "moment_within_spheres_of_topmost_atoms_μB": [{"Mn": 2.85}, {"Mn": 3.92}], "their_moment_within_spheres_in_the_crystal_μB": [{"Mn": 3.06}, {"Mn": 3.06}]}, "ground_state": {"method": "r²SCAN", "program": "dft", "energy_above_hull_meV_per_atom": 97, "magnetic_order": "antiferromagnetic"}, "notes_on_the_results": {"notes": ["Another cut of this face gives 1.14 J/m².", "The remaining notes are on the crystal's structure and ground state.", "The crystal's relaxation began in space group P-3m1 with 5 atoms in the primitive cell, and didn't keep that symmetry.", "Against the structure on which the magnetic orders were first compared, the lowest one's relaxation strains the crystal by up to 7.8% and shifts atoms by up to 0.06 Å."]}, "run_times": {"this_property": ["The learned potential PET-OMat, first guess at the structure, which DFT may not use (10 atoms): 14 s on 4 vCPUs (AMD EPYC).", "The learned potential PET-OMat, screening and relaxations of candidate slabs, 3 runs (at most 96 atoms): from 50 s (1 face) to 4.0 min (13 faces) on 16 vCPUs (AMD EPYC), summing to 6.5 min.", "r²SCAN relaxation in a fixed cell, 4 runs (spin-polarised, cell with vacuum): from 70 s (30 atoms, 36 k-points, 6 steps) to 12 min (60 atoms, 25 k-points, 12 steps) on 16 vCPUs (AMD EPYC), summing to 16 min.", "r²SCAN single point, 7 runs (spin-polarised): from 43 s (10 atoms, 1,232 k-points) to 7.0 min (60 atoms, 56 k-points, cell with vacuum) on 16 vCPUs (AMD EPYC), summing to 16 min.", "Together these used 10 vCPU-hours.", "These runs were for 4 cuts of its faces together."]}}